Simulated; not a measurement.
{"formula": "RaGdCuO2(BO3)", "space_group": "P4bm", "property": "orbital make-up of the electronic states", "method": {"name": "r²SCAN+U (U = 3 eV on Cu), with Löwdin's projections of the states", "program": "our DFT code", "known_error": "In our tests on eleven compounds of Cr to Ni, VASP's U, which acts on other orbitals than our DFT code's, gave the d states 1 to 9 points more of the valence edge, in one made the lowest empty state another band's, and moved the d states' centre up by up to 0.4 eV and the anion's p down by up to 0.6 in the five where those were compared, while another choice of orbitals often changes a share by 10 to 60% of itself."}, "notes": ["Our DFT code projects the states on free atoms' orbitals, made orthogonal by Löwdin's method, and our own script averages over energy, so counts and shares are approximate.", "A shell's centre is the mean energy of the middle 80% of its filled states, over all its element's atoms, and its marks are the means around their 10% and 90% points. Its count includes its share of the bonds, so a formally empty shell has one too.", "What a shell has below the lowest energy that is counted, as in the 2s bands of N, O and F, is left out, so its count can be short.", "r²SCAN puts Gd's filled 4f states about 3 eV too high, and its empty ones too low.", "Energies are from the valence-band top, and states are counted down to −12 eV. A shell may have gaps between its marks, so its centre is a mean and needn't be a level. Weight in a distant band can pull a mark far out, and the centre too.", "The U lowers the filled states of the shell that it acts on and raises the empty ones, so these figures depend on its size.", "The shares of the highest filled and the lowest empty state are means over any states that are degenerate with them. Those within 0.3 eV can differ, since a flatter band nearby can outweigh that state.", "The rest of the states lies in shells that aren't named, such as most elements' outer s, or in no orbital, as between the atoms. Most metals' empty p shells aren't projected on, so their neighbours' counts and shares take in part of that weight.", "The empty d shell of Ra is projected on for the shares, and not for the counts.", "The d shells of Ra and Gd are wide enough to take in part of the neighbours' states, so their weight in the filled states can be too high.", "These states are calculated without spin–orbit coupling, which would split Gd 4f.", "The remaining notes are on the crystal's structure and ground state.", "Nearly all the compounds of Ra from which the hull is built are copies of like elements' compounds, so a missing competing phase is likelier than usual.", "In our tests on ten oxides and oxychlorides of divalent Cu, the gap in r²SCAN with a U missed measured ones by 0.4 eV on average, and was from 1.0 too narrow to 0.4 too wide.", "r²SCAN+U can choose the wrong magnetic order, or give one to a crystal that really has none."], "caution": "The crystal's structure or ground state is in some doubt; see the notes after the results.", "structure": {"cell": {"a": 5.514, "c": 7.594}, "sites": [["Ra", "2a", 0, 0, 0], ["Gd", "2a", 0, 0, 0.4944], ["Cu", "2b", 0.5, 0, 0.2861], ["B", "2b", 0.5, 0, 0.7473], ["O", "2b", 0.5, 0, 0.9296], ["O", "4c", 0.1554, 0.6554, 0.6596], ["O", "4c", 0.2531, 0.7531, 0.2993]], "relaxed_in": "r²SCAN+U (U = 3 eV on Cu)", "starting_structure": "a guess, made by putting other elements into another crystal's structure, with its cell estimated from like compounds, by learned potentials and a fit to DFT's volumes"}, "values": {"filled_shells": {"Gd 5d": {"electrons_per_atom": 1.2, "centre_eV": -3.32, "lower_mark_eV": -5.9, "upper_mark_eV": -1.3}, "Gd 4f": {"electrons_per_atom": 7.1, "centre_eV": -3.0, "lower_mark_eV": -3.2, "upper_mark_eV": -2.5}, "Cu 3d": {"electrons_per_atom": 9.2, "centre_eV": -3.66, "lower_mark_eV": -5.4, "upper_mark_eV": -1.5}, "B 2p": {"electrons_per_atom": 1.0, "centre_eV": -4.69, "lower_mark_eV": -6.3, "upper_mark_eV": -3.4}, "O 2p": {"electrons_per_atom": 5.1, "centre_eV": -2.76, "lower_mark_eV": -5.6, "upper_mark_eV": -0.9}}, "shares_within_0.3_eV_of_the_valence_band_top_percent": {"O 2p": 73, "Cu 3d": 21, "Gd 5d": 1, "Gd 4f": 1, "the rest": 4}, "shares_within_0.3_eV_of_the_conduction_band_bottom_percent": {"Cu 3d": 67, "O 2p": 18, "the rest": 14}, "shares_of_the_highest_filled_state_percent": {"O 2p": 76, "Cu 3d": 19, "Gd 5d": 1, "Gd 4f": 1, "the rest": 3}, "shares_of_the_lowest_empty_state_percent": {"Cu 3d": 70, "O 2p": 13, "the rest": 16}}, "ground_state": {"method": "r²SCAN+U", "program": "our DFT code", "energy_above_hull_meV_per_atom": 0, "magnetic_order": "antiferromagnetic", "kind_of_order_is_decided_in_this_method": false}, "notes_on_the_results": {"notes": ["The remaining notes are on the crystal's structure and ground state.", "One compound that might be among its lowest competing phases, Ra₂GdCu₃O₇ (structure by analogy, space group Pmmm, with 13 atoms in its primitive cell), went uncalculated, so the energy above the hull may be too low.", "The magnetic order is undecided, since the lowest states are too close to rank with confidence.", "The electrons with a U may settle in several states, and this is the lowest that a search found in this cell."]}, "run_times": {"this_property": ["Our DFT code, r²SCAN+U single point with density of states, 2 runs (18 atoms, 100 k-points, 800-point k-mesh for the density of states, spin-polarised): 4.0 to 5.9 min each on 16 vCPUs (Intel Xeon).", "Of these, the runs added for the analysis of the shells (methods run: r²SCAN+U) used 94 vCPU-minutes.", "Of these, the runs added for the analysis of the band edges (methods run: r²SCAN+U) used 63 vCPU-minutes.", "A calculation may also rest on runs that weren't added for it."]}}